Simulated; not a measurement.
{"formula": "La3Zn3Al8", "space_group": "Immm", "property": "Bader charges", "method": {"name": "r²SCAN, with Bader's analysis of the density", "program": "our DFT code", "known_error": "In our tests on over 100 crystals, our DFT code's and VASP's mean charges of an element differed by 0.01 e in the median, and by about 0.3 e at most, in perchlorates, where our DFT code's match a calculation with all the electrons."}, "notes": ["Sites are numbered by element in the order of the structure's list, and are given only where an element's atoms differ by 0.05 e or more.", "A Bader charge is not an oxidation state: in a salt it's usually smaller, and in an alloy it also counts how the atoms share the space.", "Our own script averages the atoms' charges, and gives any maximum of the density on a bond between two like atoms of a non-metal or metalloid to those atoms.", "Electrons between the atoms, as in an electride, count as an atom's unless the density has a maximum there."], "structure": {"cell": {"a": 4.43, "b": 10.195, "c": 12.779}, "sites": [["La", "2a", 0, 0, 0], ["La", "4i", 0, 0, 0.3167], ["Zn", "2d", 0.5, 0, 0.5], ["Zn", "4h", 0, 0.2233, 0.5], ["Al", "8l", 0, 0.278, 0.1275], ["Al", "8l", 0, 0.3665, 0.3345]], "relaxed_in": "r²SCAN", "starting_structure": "a calculated one from the Alexandria database"}, "values": {"mean_charges_e": {"La": 1.25, "Zn": -0.86, "Al": -0.15}, "charges_of_unlike_sites_e": {"Zn1": -0.57, "Zn2": -1.0, "Al1": -0.09, "Al2": -0.2}, "mean_basin_volumes_Å3": {"La": 23.1, "Zn": 20.9, "Al": 19.5}}, "ground_state": {"method": "r²SCAN", "program": "our DFT code", "energy_above_hull_meV_per_atom": 87, "magnetic_order": "none"}, "run_times": {"this_property": ["Our DFT code, r²SCAN single point with Bader charges (14 atoms, 324 k-points): 14 s on 16 vCPUs (AMD EPYC)."]}}